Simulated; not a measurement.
{"material": "amorphous SiO₂/largely crystalline HfO₂ with an oxide layer of 50% Ge and 50% Rb, at 3.6×10¹⁴ cations/cm²", "family": "thinner and thicker dipole layers between amorphous silica and largely crystalline hafnia", "design": {"dopant": "Rb", "codopant": "Ge", "share": 50, "cations": 4}, "added_cations_1e14_per_cm2": {"Ge": 1.81, "Rb": 1.81}, "method": "Learned potentials made this structure. NEP89 quenched the two films, and PET-MAD relaxed them, and then, with every mass set to 25 u, melted the middle of the stack at 5000 K, held it at 3200 K for 4.5 ps, cooled it to 1400 K in 9 ps and then to 100 K, and relaxed it. r²SCAN at 500 eV (PAW, Γ point, dipole correction) then relaxed it for up to 12 steps, towards 0.12 eV/Å. Atoms tagged 0 stayed where the potentials put them, and those tagged 2 moved as one body. The undoped stacks' and crystalline oxides' values were calculated beforehand in the DFT code, with the same PAW files. A threshold shift is the vacuum step of a blank, which is the same stack with a layer of HfO₂, less this stack's. The blank's layer has as many cations as this one. What HSE06 adds to the blank is taken from a blank with eight. No cell was tested for whether bonds still join the silica to the hafnia.", "check_against_measurements": "At this dose the method failed its check. With La, Al and Y, mean shifts from the blank were 0.165 V off, where predicting no shift gives 0.166, though the three came out in the measured order. From the stack with no layer, which wasn't the check's zero, they were 0.05 V off. The measured values were interpolated or scaled from other doses, and the other elements and quantities are unchecked at this one. No measured shift was compared for Ge. No measured shift was compared for Rb.", "limits": "There is no silicon channel, gate metal or fixed charge, and the layer was put at the interface by hand. The potentials have no explicit long-range electrostatics. PET-MAD's energies favour large dipoles more than r²SCAN's do, so it probably exaggerates differences between layers. The slab's free faces can set its gap. The melt's height is fixed by an assumed volume for each oxide, which the added thickness mostly repeats.", "note": "This is one small glass. Its step scatters from glass to glass by 0.6 to 1.2 V, depending on the layer, so only the mean of many is a prediction. A state's shares are as the DFT code divides it among the atoms, and another division would give other shares.", "zero_of_the_shifts": "The blank only adds HfO₂ to HfO₂, which should shift nothing, yet its vacuum step lies 0.21 ± 0.05 V from that of the stack with no layer, for an unknown cause. So the zero of these shifts is unsure by about that much, and those from the blank were mostly more negative than the measured ones.", "threshold_shift_of_all_cells_V": {"mean": -0.811, "standard_error": 0.086, "cells": 125, "mean_from_the_stack_with_no_layer": -0.596}, "r2SCAN": {"vacuum_step_hafnia_less_silica_eV": 0.095, "slab_gap_eV": 3.704, "highest_filled_state_shares": {"O": 0.92, "Si": 0.0, "Hf": 0.07, "Rb": 0.01, "Ge": 0.0}, "lowest_empty_state_shares": {"O": 0.64, "Si": 0.3, "Hf": 0.03, "Rb": 0.01, "Ge": 0.02}, "threshold_shift_V": -1.284, "largest_force_left_eV_per_angstrom": 0.051, "dopants": {"Ge": {"effective_coordination_number": 4.21, "oxygen_bond_angstrom": 1.791, "share_of_its_oxygens_on_Si": 0.0, "share_of_its_oxygens_on_Hf": 0.88}, "Rb": {"effective_coordination_number": 8.19, "oxygen_bond_angstrom": 3.09, "share_of_its_oxygens_on_Si": 0.68, "share_of_its_oxygens_on_Hf": 0.47}}, "Si_O_Si_bridges": 44, "oxygens_on_one_Si": 8, "O_O_bonds": 0}, "structure_from_the_learned_potentials": {"cell_angstrom": [10.5, 10.5, 28.0], "elements": "O O Si O O O O O O O Si O O O Si Si O O Si Si O O Si Si O O Si O Si Si O Si Si Si Si Si O Si Si O Si O Si O O O O O Si O O O O O O Si O O O O O O O Si O O Si O O O O O O Hf Hf Hf O O O Hf O O O O O Hf O O O Hf Hf Hf O O O Hf O O O O O Hf O O O O O O O Hf O O O O Hf O Hf O O Hf Hf O O O Hf O O O O O Hf O Hf Hf Hf Hf O Hf O O O Hf O Hf O Rb O Rb Ge O O Ge O", "tags": "101000101101001011110110100000111000111111111010111100001000001000010111221122212111221111121222212112122121221211111212211122222221111211122221111111111", "positions_angstrom": [[8.873, 9.055, 10.044], [10.096, 2.97, 6.117], [1.619, 9.308, 12.788], [10.276, 7.886, 8.241], [8.275, 9.634, 7.597], [0.673, 5.413, 7.359], [8.286, 5.378, 10.426], [6.567, 9.819, 5.452], [1.24, 6.276, 9.758], [1.663, 2.55, 12.544], [7.968, 6.648, 6.466], [8.057, 5.076, 13.373], [10.433, 0.871, 7.662], [6.603, 4.826, 8.458], [6.357, 8.263, 12.858], [10.237, 1.318, 6.107], [5.504, 4.914, 14.522], [1.442, 8.678, 14.246], [8.895, 2.333, 11.254], [2.301, 5.468, 10.668], [8.426, 7.992, 5.61], [3.69, 1.811, 11.115], [6.644, 4.198, 13.586], [3.906, 7.888, 8.016], [3.66, 6.325, 10.932], [9.047, 0.356, 5.483], [1.273, 0.52, 8.493], [5.052, 3.951, 6.637], [8.095, 9.594, 5.984], [8.754, 8.41, 8.549], [6.241, 4.54, 11.998], [3.805, 7.936, 11.039], [3.156, 2.571, 9.782], [2.573, 0.771, 5.953], [4.541, 2.48, 7.088], [5.128, 10.182, 6.118], [0.901, 9.931, 9.619], [0.764, 3.873, 12.733], [10.126, 9.986, 10.638], [7.108, 9.679, 13.034], [7.518, 5.599, 11.856], [5.056, 8.496, 11.887], [2.992, 1.671, 12.614], [2.808, 4.116, 9.956], [1.49, 5.125, 11.996], [2.347, 10.496, 7.389], [7.838, 1.853, 12.321], [4.578, 6.407, 7.868], [8.04, 4.249, 9.246], [9.909, 3.448, 11.878], [7.275, 7.186, 12.009], [7.857, 2.867, 10.062], [7.896, 7.128, 8.035], [5.435, 1.147, 6.799], [3.135, 2.264, 6.292], [9.962, 4.317, 7.08], [9.654, 1.028, 10.653], [4.354, 2.448, 8.694], [2.32, 7.533, 7.778], [6.473, 6.124, 6.109], [8.878, 5.3, 6.356], [1.109, 0.936, 5.272], [4.069, 8.505, 9.517], [0.96, 6.769, 8.253], [9.624, 3.639, 8.526], [4.681, 8.892, 7.003], [5.628, 5.337, 7.26], [1.842, 1.843, 9.207], [3.78, 10.468, 5.194], [0.141, 9.508, 12.084], [1.753, 0.269, 15.809], [2.522, 0.155, 12.851], [5.559, 5.532, 20.796], [6.813, 2.03, 22.377], [7.95, 0.212, 17.576], [5.689, 1.93, 18.732], [8.282, 5.534, 20.982], [5.559, 2.031, 20.795], [5.521, 0.281, 22.752], [2.172, 8.537, 16.148], [5.52, 7.287, 22.752], [4.148, 8.658, 16.591], [1.666, 2.163, 18.512], [4.093, 4.776, 16.491], [0.267, 3.783, 22.744], [9.398, 7.282, 21.27], [2.431, 8.385, 11.726], [9.861, 3.742, 19.13], [7.419, 2.18, 17.969], [1.797, 4.746, 15.953], [4.569, 3.077, 15.391], [6.816, 9.029, 22.377], [2.576, 2.873, 15.956], [3.034, 2.033, 20.992], [5.562, 9.027, 20.794], [9.396, 3.782, 21.269], [0.267, 0.282, 22.744], [6.515, 0.084, 18.98], [8.283, 9.031, 20.984], [4.549, 3.674, 19.157], [9.953, 1.852, 16.971], [4.146, 7.285, 21.282], [6.637, 2.767, 14.374], [7.963, 7.28, 22.8], [2.708, 3.782, 22.804], [0.927, 7.522, 17.35], [5.52, 3.785, 22.752], [9.806, 9.691, 16.793], [7.961, 3.782, 22.796], [1.558, 9.031, 22.377], [9.685, 0.426, 19.116], [0.266, 7.282, 22.744], [4.19, 7.389, 19.225], [9.656, 0.774, 14.395], [4.232, 5.5, 18.466], [2.229, 5.296, 18.176], [2.83, 1.076, 17.456], [0.31, 5.526, 20.788], [7.124, 0.392, 15.824], [1.56, 5.53, 22.376], [6.815, 5.532, 22.377], [9.715, 7.261, 19.153], [4.11, 0.37, 18.959], [0.753, 4.335, 14.262], [9.397, 0.283, 21.271], [3.031, 9.035, 20.991], [2.707, 0.283, 22.806], [3.032, 5.534, 20.99], [0.306, 2.03, 20.79], [7.963, 0.281, 22.799], [4.148, 0.283, 21.283], [1.923, 9.75, 18.03], [0.194, 8.994, 18.588], [7.69, 0.835, 14.034], [5.412, 8.877, 18.387], [4.148, 3.785, 21.28], [5.93, 7.637, 14.272], [4.81, 6.648, 15.608], [5.646, 6.553, 17.368], [0.308, 9.028, 20.789], [8.28, 2.031, 20.983], [1.56, 2.032, 22.376], [2.706, 7.282, 22.805], [0.314, 5.616, 18.576], [7.195, 8.764, 17.6], [6.158, 0.437, 10.264], [4.74, 1.78, 16.88], [8.745, 7.097, 15.632], [0.02, 0.589, 15.873], [0.017, 5.003, 16.759], [4.053, 2.18, 13.692], [10.446, 2.115, 18.735], [2.758, 6.621, 15.457]]}, "structure_after_r2SCAN": {"cell_angstrom": [10.5, 10.5, 28.0], "elements": "O O Si O O O O O O O Si O O O Si Si O O Si Si O O Si Si O O Si O Si Si O Si Si Si Si Si O Si Si O Si O Si O O O O O Si O O O O O O Si O O O O O O O Si O O Si O O O O O O Hf Hf Hf O O O Hf O O O O O Hf O O O Hf Hf Hf O O O Hf O O O O O Hf O O O O O O O Hf O O O O Hf O Hf O O Hf Hf O O O Hf O O O O O Hf O Hf Hf Hf Hf O Hf O O O Hf O Hf O Rb O Rb Ge O O Ge O", "tags": "101000101101001011110110100000111000111111111010111100001000001000010111221122212111221111121222212112122121221211111212211122222221111211122221111111111", "positions_angstrom": [[8.832, 9.019, 10.043], [10.096, 2.97, 6.117], [1.466, 9.203, 12.745], [10.276, 7.886, 8.241], [8.275, 9.634, 7.597], [0.673, 5.413, 7.359], [8.136, 5.262, 10.511], [6.567, 9.819, 5.452], [1.201, 6.239, 9.746], [1.424, 2.368, 12.298], [7.968, 6.648, 6.466], [7.727, 4.923, 13.416], [10.433, 0.871, 7.662], [6.603, 4.826, 8.458], [6.072, 8.087, 12.915], [10.237, 1.318, 6.107], [5.17, 4.688, 14.519], [1.305, 8.46, 14.141], [8.694, 2.2, 11.206], [2.19, 5.383, 10.693], [8.426, 7.992, 5.61], [3.595, 1.687, 11.074], [6.318, 4.017, 13.572], [3.906, 7.888, 8.016], [3.522, 6.261, 11.02], [9.047, 0.356, 5.483], [1.273, 0.52, 8.493], [5.052, 3.951, 6.637], [8.095, 9.594, 5.984], [8.754, 8.41, 8.549], [5.988, 4.354, 11.961], [3.629, 7.874, 11.04], [3.141, 2.543, 9.772], [2.573, 0.771, 5.953], [4.541, 2.48, 7.088], [5.128, 10.182, 6.118], [0.873, 9.943, 9.622], [0.557, 3.691, 12.644], [10.068, 9.98, 10.615], [6.876, 9.466, 13.068], [7.252, 5.438, 11.885], [4.788, 8.457, 11.974], [2.783, 1.55, 12.52], [2.8, 4.081, 9.974], [1.281, 4.966, 11.933], [2.347, 10.496, 7.389], [7.609, 1.592, 12.176], [4.578, 6.407, 7.868], [7.995, 4.2, 9.261], [9.635, 3.333, 11.894], [6.929, 7.013, 12.002], [7.746, 2.773, 9.962], [7.896, 7.128, 8.035], [5.435, 1.147, 6.799], [3.135, 2.264, 6.292], [9.962, 4.317, 7.08], [9.573, 1.003, 10.564], [4.354, 2.448, 8.694], [2.32, 7.533, 7.778], [6.473, 6.124, 6.109], [8.878, 5.3, 6.356], [1.109, 0.936, 5.272], [4.034, 8.442, 9.538], [0.96, 6.769, 8.253], [9.624, 3.639, 8.526], [4.681, 8.892, 7.003], [5.628, 5.337, 7.26], [1.825, 1.869, 9.145], [3.78, 10.468, 5.194], [-0.002, 9.505, 12.079], [1.326, -0.009, 15.771], [2.399, 0.029, 12.842], [5.063, 5.204, 20.737], [6.318, 1.702, 22.318], [7.513, -0.043, 17.513], [5.252, 1.63, 18.69], [7.786, 5.206, 20.924], [5.064, 1.702, 20.736], [5.026, -0.047, 22.693], [1.77, 8.24, 16.119], [5.024, 6.959, 22.693], [3.726, 8.382, 16.566], [1.201, 1.824, 18.441], [3.714, 4.506, 16.465], [-0.229, 3.454, 22.685], [8.902, 6.954, 21.211], [2.202, 8.338, 11.581], [9.399, 3.426, 19.074], [6.967, 1.928, 17.922], [1.458, 4.45, 15.964], [4.236, 2.826, 15.418], [6.32, 8.701, 22.318], [2.246, 2.567, 15.96], [2.538, 1.705, 20.933], [5.066, 8.699, 20.735], [8.901, 3.454, 21.21], [-0.228, -0.046, 22.686], [6.106, -0.185, 18.968], [7.788, 8.703, 20.925], [4.073, 3.343, 19.092], [9.464, 1.519, 16.954], [3.65, 6.957, 21.223], [6.358, 2.558, 14.289], [7.468, 6.952, 22.741], [2.213, 3.454, 22.745], [0.492, 7.202, 17.304], [5.025, 3.456, 22.694], [9.365, 9.377, 16.721], [7.465, 3.454, 22.737], [1.063, 8.703, 22.318], [9.215, 0.095, 19.063], [-0.229, 6.954, 22.686], [3.714, 7.091, 19.166], [9.34, 0.566, 14.338], [3.832, 5.205, 18.451], [1.818, 4.996, 18.151], [2.407, 0.781, 17.39], [-0.186, 5.198, 20.729], [6.78, 0.188, 15.73], [1.064, 5.202, 22.317], [6.32, 5.204, 22.318], [9.244, 6.931, 19.075], [3.672, 0.027, 18.899], [0.578, 4.062, 14.189], [8.901, -0.045, 21.212], [2.536, 8.707, 20.932], [2.212, -0.045, 22.748], [2.537, 5.206, 20.931], [-0.189, 1.702, 20.731], [7.467, -0.047, 22.74], [3.652, -0.045, 21.224], [1.459, 9.448, 17.964], [-0.256, 8.668, 18.532], [7.397, 0.674, 13.979], [4.966, 8.627, 18.399], [3.652, 3.456, 21.221], [5.598, 7.421, 14.294], [4.43, 6.413, 15.598], [5.254, 6.253, 17.348], [-0.187, 8.699, 20.73], [7.784, 1.703, 20.924], [1.065, 1.704, 22.317], [2.21, 6.954, 22.746], [-0.113, 5.296, 18.521], [6.71, 8.531, 17.51], [6.026, 0.242, 10.248], [4.357, 1.428, 16.82], [8.156, 6.712, 15.879], [-0.404, 0.292, 15.857], [-0.354, 4.638, 16.709], [3.738, 2.148, 13.64], [9.984, 1.793, 18.708], [2.374, 6.336, 15.463]]}, "run_times": ["melt and quench of 2 cells with the learned potential PET-MAD, 64 runs (153 atoms): 1,929 to 5,661 s each on 4 vCPUs (AMD EPYC, Intel Xeon).", "r²SCAN relaxation, 128 runs (153 atoms): 96 to 841 s each on 16 vCPUs (AMD EPYC, Intel Xeon).", "HSE06 single point, 4 runs (153 atoms): 446 to 728 s each on 16 vCPUs (AMD EPYC, Intel Xeon)."]}